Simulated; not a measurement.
{"formula": "NiAgIn", "space_group": "Cmcm", "property": "plasma frequency and Fermi velocity", "method": {"name": "r²SCAN", "program": "The DFT code and BoltzTraP2 26.3.1", "known_error": "In our tests on 28 metals, its plasma frequencies missed the measured ones by 13% in the median and were mostly too high, most of all in the magnets Fe and FeSn, at 1.7 and 2.6 times the measured."}, "notes": ["BoltzTraP2 interpolated the bands from 2415 irreducible k-points. The sums over the Fermi surface are at 300 K, without spin–orbit coupling. The plasma frequency is Drude's, unscreened. All electrons are taken to have one mean free path λ, which isn't calculated. Correlations that make electrons heavier are left out."], "values": {"plasma_frequency_eV": 6.22, "rms_fermi_velocity_1e5_m_per_s": 7.17, "resistivity_times_mean_free_path_1e-16_ohm_m2": 9.5, "lowest_plasma_frequency_eV": 5.59, "highest_plasma_frequency_eV": 6.77, "resistivity_times_mean_free_path_along_best_axis_1e-16_ohm_m2": 8.51, "resistivity_times_mean_free_path_along_worst_axis_1e-16_ohm_m2": 11.9}, "structure": {"cell": {"a": 3.048, "b": 14.361, "c": 4.393}, "sites": [["Ni", "4c", 0, 0.0607, 0.25], ["Ag", "4c", 0, 0.7195, 0.25], ["In", "4c", 0, 0.4103, 0.25]], "relaxed_in": "r²SCAN", "starting_structure": "a calculated one from the Alexandria database"}, "ground_state": {"method": "r²SCAN", "program": "dft", "energy_above_hull_meV_per_atom": 105, "magnetic_order": "none"}, "notes_on_the_results": {"notes": ["The plasma frequency is 6.77 eV along c, 6.24 along a and 5.59 along b, with a root mean square of 6.22. On their own k-mesh, these sums have 0.46 states per eV and atom at the Fermi level.", "The resistivity times λ is 8.51 × 10⁻¹⁶ Ω m² along c, 8.75 along a and 11.9 along b, with a harmonic mean of 9.50."]}, "run_times": {"this_property": ["r²SCAN single point with band energies, 4 runs (6 atoms, 450 k-points): from 16 s to 40 s (both of those: bands at 320 k-points) on 4 vCPUs, summing to 2.2 min.", "r²SCAN single point with band energies, 4 runs (6 atoms, 450 k-points): from 11 s (bands at 375 k-points) to 25 s (bands at 1,208 k-points) on 16 vCPUs (Intel Xeon), summing to 64 s.", "BoltzTraP2, band interpolation and Boltzmann transport, 4 runs (6 atoms, 5 bands): from 12 s (375 irreducible k-points) to 32 s (2,415 irreducible k-points) on 4 vCPUs (AMD EPYC), summing to 72 s.", "Together these used 31 vCPU-minutes."]}}